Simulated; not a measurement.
{"formula": "Rb2PuBr6", "space_group": "Fm-3m", "property": "magnetic ground state among collinear orders", "method": {"name": "r²SCAN+U (U = 1 eV on Pu)", "program": "dft", "known_error": "Our tests don't give its error for the magnetic order of a compound of Np or Pu, and it can choose the wrong order, or give one to a crystal that really has none."}, "notes": ["The moments are spins alone, and a site's is that within a sphere whose radius is about 0.4 of its atom's shortest bond.", "The values with spin–orbit coupling rest on a further run, with no atom moved and the spins started along c. All the others leave it out. A small change in an actinide's spin doesn't show that the coupling matters little.", "The moments on plutonium are the spins alone, without the orbital moment, which opposes the spin and is usually as large or larger. The real moments on plutonium, and their order, may be quite different, or they may vanish."], "caution": "Some of these results are doubtful; see the notes after them.", "structure": {"cell": {"a": 10.987}, "sites": [["Rb", "8c", 0.25, 0.25, 0.25], ["Pu", "4a", 0, 0, 0], ["Br", "24e", 0.2507, 0, 0]], "relaxed_in": "r²SCAN+U (U = 1 eV on Pu)", "starting_structure": "a calculated one from the Alexandria database"}, "values": {"magnetic_order": "antiferromagnetic", "kind_of_order_is_decided_in_this_method": true, "net_moment_μB_per_formula_unit": 0.0, "site_moments_μB": {"Pu": [4.02, -4.02], "Br": [0.04, -0.04]}, "with_spin_orbit": {"sizes_of_spin_moments_μB": {"Pu": 3.82}}, "without_it_on_the_same_k_points": {"sizes_of_spin_moments_μB": {"Pu": 4.02}}, "list_of_orders": [{"order": "the ground state's order (spins opposed in 2/3 of the Pu–Pu pairs at 7.70 Å and 1/3 at 7.83 Å)", "energy_meV_per_magnetic_atom": -0.9}, {"order": "spins opposed in 2/3 of the Pu–Pu pairs at 7.70 Å and 2/3 at 7.83 Å", "energy_meV_per_magnetic_atom": -0.6}, {"order": "parallel spins", "energy_meV_per_magnetic_atom": 0}, {"order": "spins opposed in none of the Pu–Pu pairs at 7.70 Å and all at 7.83 Å", "energy_meV_per_magnetic_atom": 0.9}]}, "ground_state": {"method": "r²SCAN+U", "program": "dft", "energy_above_hull_meV_per_atom": 0}, "notes_on_the_results": {"notes": ["By their coarse meshes of k-points, the list's energies can be several meV off.", "Spins are opposed in half of the Pu–Pu pairs at 7.77 Å and in all at 10.99 Å. The spins form alternating (111) layers, 6.3 Å apart. With its spins parallel, the net moment is 4.00 μB per formula unit, which counts the spin outside the spheres too. The spins lie 7.7 Å or more apart and hardly couple, so they would be paramagnetic at all but the lowest temperatures.", "This is the lowest state found from four collinear starts. The list's distances and energies, per Pu, are from rougher runs with fewer k-points, on the structure relaxed from parallel spins. With the full k-points, and relaxed only where that promised a gain, this state lies 0.9 meV per Pu below parallel spins. Relaxing this order promised next to no gain, so its structure is the one to which the parallel start relaxed.", "An order of the f orbitals strains the crystal by up to 1.6% and shifts atoms by up to 0.08 Å, which is averaged out in the structure that is given.", "The electrons with a U may settle in several states, and this is the lowest that a search found in this cell. The orbitals with a U have less symmetry than the starting structure, and the atoms were free to follow. An order of f orbitals can distort a crystal far more here than it really does. A run that starts from free atoms' orbitals, with high parallel spins, ends instead in another insulating state. That lies 25 meV per atom above the lowest state that a search of the orbitals finds, with both on a starting guess that a learned potential had relaxed and DFT hadn't."]}}